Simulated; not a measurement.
{"formula": "Li2CrO4", "space_group": "R-3", "property": "band gap under pressure", "method": {"name": "r²SCAN, from cells of slightly less and more volume with the shape and atoms relaxed, at 0 K", "program": "dft", "known_error": "In our tests of r²SCAN on nine mostly stiff crystals without moments, the gap's dE/d ln V was on average 1.0 eV from the measured one and its dE/dP 7 meV per GPa, though a soft crystal's error per GPa can be many times that."}, "notes": ["The remaining notes are on the crystal's structure and ground state.", "In a chromate or an alkali metal's vanadate, the gap in r²SCAN can be too wide, as four were by 15 to 23% in our tests."], "caution": "Some of these results are doubtful; see the notes after them.", "values": {"gap_slope_with_pressure_meV_per_GPa": 5.6, "gap_slope_with_log_volume_eV": -0.28, "least_direct_gap_slope_with_log_volume_eV": -0.34, "hydrostatic_bulk_modulus_GPa": 50.2}, "structure": {"cell": {"a": 13.947, "c": 9.311}, "sites": [["Li", "18f", 0.0164, 0.2086, 0.0853], ["Li", "18f", 0.0183, 0.2127, 0.4173], ["Cr", "18f", 0.0135, 0.2104, 0.7503], ["O", "18f", 0.0044, 0.3231, 0.751], ["O", "18f", 0.0767, 0.2056, 0.8963], ["O", "18f", 0.0806, 0.2088, 0.6062], ["O", "18f", 0.1035, 0.216, 0.2516]], "relaxed_in": "r²SCAN", "starting_structure": "a measured one from the Crystallography Open Database"}, "ground_state": {"method": "r²SCAN", "program": "dft", "energy_above_hull_meV_per_atom": 0, "band_gap_eV": 3.22, "magnetic_order": "none"}, "notes_on_the_results": {"notes": ["With 2% less and more volume (steps of 0.02 in ln V), and the shape and atoms relaxed, the pressure changes by +1.05 and −0.96 GPa, which is a bulk modulus of 50.2 GPa. Each 1% of volume changes a by 0.36% and c by 0.28%.", "The r²SCAN gap changes by +6 meV when squeezed and by −6 meV when stretched, so dE/d ln V is −0.28 eV and dE/dP is 5.6 meV per GPa.", "The least direct gap changes by +7 meV when squeezed and by −7 meV when stretched, so its dE/d ln V is −0.34 eV and its dE/dP is 6.7 meV per GPa.", "A slope of under 1 eV in the volume is within the method's error, so even its sign is unsure."]}, "run_times": {"this_property": ["r²SCAN relaxation in a fixed cell, 5 runs (42 atoms, 100 k-points): from 16 s (1 step) to 34 s (5 steps) on 16 vCPUs (AMD EPYC), summing to 1.9 min.", "r²SCAN single point with band energies, 3 runs (42 atoms, 3×3×3 k-mesh): from 9 s (bands at 13 k-points) to 15 s (bands at 31 k-points) on 16 vCPUs (AMD EPYC), summing to 35 s.", "Together these used 40 vCPU-minutes."]}}